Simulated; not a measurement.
{"formula": "Nb5Ga2Ge", "space_group": "I4/mcm", "property": "electric field gradients and quadrupole couplings", "method": {"name": "r²SCAN", "program": "dft", "known_error": "In our tests on 74 crystals, 83 quadrupole couplings of various elements lay typically 10% from the measured ones, and within 25% four times in five, though small ones can be far off."}, "notes": ["The gradients are for atoms at rest. Vzz is the tensor's principal value of largest size. A coupling is the size of eQVzz/h, for the isotope's tabulated quadrupole moment Q (Stone, IAEA, INDC(NDS)-0833, 2021). A site's number counts its element's sites in the structure's order."], "caution": "Some of these results are doubtful; see the notes after them.", "structure": {"cell": {"a": 10.282, "c": 5.08}, "sites": [["Nb", "4b", 0, 0.5, 0.25], ["Nb", "16k", 0.0749, 0.2206, 0], ["Ga", "8h", 0.1659, 0.6659, 0], ["Ge", "4a", 0, 0, 0.25]], "relaxed_in": "r²SCAN", "starting_structure": "a calculated one, made by putting other elements into a structure from the Materials Project or the Crystallography Open Database and relaxing it with the learned potential PET-OMat"}, "values": {"sites": {"Nb1": {"Vzz_1e21_V_per_m2": 8.81, "asymmetry": 0.0, "isotope": "93Nb", "quadrupole_coupling_size_MHz": 68.2, "highest_NQR_line_MHz": 11.4}, "Nb2": {"Vzz_1e21_V_per_m2": 2.0, "asymmetry": 0.69, "isotope": "93Nb", "quadrupole_coupling_size_MHz": 15.5, "highest_NQR_line_MHz": 2.48}, "Ga": {"Vzz_1e21_V_per_m2": 4.59, "asymmetry": 0.03, "Vzz_axis": "along c", "isotope": "69Ga", "quadrupole_coupling_size_MHz": 19.0, "highest_NQR_line_MHz": 9.49}, "Ge": {"Vzz_1e21_V_per_m2": 10.3, "asymmetry": 0.0, "isotope": "73Ge", "quadrupole_coupling_size_MHz": 49.0, "highest_NQR_line_MHz": 8.16}}}, "ground_state": {"method": "r²SCAN", "program": "dft", "energy_above_hull_meV_per_atom": 32, "magnetic_order": "none"}, "notes_on_the_results": {"notes": ["By Löwdin's projections, Ga's p orbital along the axis of Vzz holds 0.80 electrons, and the two across it 0.86 each on average. These counts move charge from anions to cations, so they compare only between sites with like neighbours, and to about 0.03 electron. In our tests an imbalance of under 0.2 electron followed the gradient poorly.", "At Nb1, Nb2 and Ge, a coarser mesh of k-points may change the gradient by up to a quarter, or by 0.04 × 10²¹ V/m² where it is small.", "The remaining notes are on the crystal's structure and ground state.", "The crystal lies 32 meV per atom above another structure of this formula, one from Alexandria in space group I4/mcm too but with its atoms arranged differently."]}, "run_times": {"this_property": ["r²SCAN single point with electric field gradients (16 atoms, 1,029 k-points): 32 s on 16 vCPUs (Intel Xeon).", "r²SCAN single point with electric field gradients (16 atoms, 320 k-points): 37 s on 4 vCPUs (Intel Xeon).", "r²SCAN single point (16 atoms, 320 k-points): 52 s on 4 vCPUs (Intel Xeon).", "Together these used 14 vCPU-minutes."]}}